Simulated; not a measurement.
{"formula": "PdSeO3", "space_group": "P2_1/m", "property": "point defect", "of": {"defect": "interstitial Li"}, "method": {"name": "HSE06 supercell at one k-point, with the atoms held where r²SCAN+rVV10 left them after a search in PBEsol, and corrected for its size", "program": "VASP 6.6.1, with our DFT code for the band gap and the permittivities, and pydefect 0.10.1 for the correction", "known_error": "This sort of defect wasn't checked systematically, but donors' levels deeper than 0.1 eV were 0.3 eV from measured ones on average, and anion vacancies' 0.5 eV."}, "notes": ["Charges from +1 to −1 were calculated, in a supercell of 60 atoms whose images lie 9.9 Å apart. There, at one mean-value k-point, away from Γ, VASP relaxed four defect structures with PBEsol, and then, with r²SCAN+rVV10, the best at each charge that the defect held. A relaxation stops, often at its first step in the second functional, once it is predicted to gain under 4 meV more in the first or 8 meV in the second, and that gain is counted. One that runs out of steps may have up to 50 meV left. The size correction (after Kumagai and Oba) uses a static permittivity of 5.1 to 7.5 by axis.", "Only its likeliest places were calculated, so a lower one may have been missed. Only the nearest neighbours are listed, so longer bonds may be left out.", "In such a compound of Pd, HSE06's gap may be too wide as well as too narrow, and the levels' depths err with it.", "The remaining notes are on the crystal's structure and ground state.", "In our tests on compounds of Rh, Ir, Pd, Pt or Au with oxygen or a halogen, the gap in r²SCAN+rVV10 was typically 30 to 50% narrower than HSE06's, which may itself be too wide."], "values": {"host_band_gap_eV": 2.84, "stable_charges": [1, 0], "transition_levels": [{"charges": "+1/0", "above_valence_band_eV": 2.41, "below_conduction_band_eV": 0.43}]}, "structure": {"cell": {"a": 3.87, "b": 6.385, "c": 6.112, "beta": 96.4}, "sites": [["Pd", "2a", 0, 0, 0], ["Se", "2e", 0.4376, 0.25, 0.6696], ["O", "2e", 0.2926, 0.25, 0.9411], ["O", "4f", 0.2966, 0.5395, 0.2901]], "relaxed_in": "r²SCAN+rVV10", "starting_structure": "a measured one from the Crystallography Open Database"}, "ground_state": {"method": "r²SCAN+rVV10", "program": "our DFT code", "energy_above_hull_meV_per_atom": 5, "magnetic_order": "none"}, "notes_on_the_results": {"notes": ["VASP then ran HSE06 on two of the defect's structures and on the perfect cell, with the atoms held. Those are the states that were stable in r²SCAN or might become so, and the hybrid hasn't tested any other charge. The valence-band top is the perfect cell's highest level, moved by r²SCAN's step from its k-point to the true top, and the gap of 2.8 eV is HSE06's by our DFT code.", "As the Fermi level rises through the gap, the defect's charge goes from +1 to 0. (+1/0) lies 2.41 eV above the valence-band top and 0.43 eV below the conduction-band bottom. No negative state was found to be stable in the gap.", "Counting from the valence-band top, the study from r²SCAN+rVV10's energies, in the same gap, has (+1/0) at 1.97 eV.", "At a charge of +1, it has 3 O at 1.94 to 1.99 Å. At a charge of 0, with one unpaired electron and 63% of the atoms' spin on three Pd, it has 3 O at 1.94 to 2.00 Å."]}, "run_times": {"this_property": ["Our DFT code, r²SCAN single point, 2 runs (10 atoms): 4 s (60 k-points) and 9 s (240 k-points) on 4 vCPUs (Intel Xeon 6975P-C).", "Our DFT code, r²SCAN single point with band energies, 4 runs (10 atoms): from 6 s (60 k-points, bands at 29 k-points) to 31 s (60 k-points, bands at 144 k-points) on 4 vCPUs (Intel Xeon), summing to 61 s.", "Our DFT code, HSE06 single point with band energies (10 atoms, 112 k-points, bands at 3 k-points): 76 s on 16 vCPUs (AMD EPYC).", "Our DFT code, r²SCAN DFPT Γ-point phonons, permittivity and Born charges with their ground state (10 atoms, 108 k-points, further k-points of its own for the field's response): 64 s on 4 vCPUs (AMD EPYC 9R45).", "pydefect, finite-size charge corrections, 6 runs: 2 to 3 s each on 4 vCPUs, summing to 14 s.", "Its runs, timed or not, include those on the perfect crystal, and the semilocal search for the defect's structures."]}}